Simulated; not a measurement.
{"series": "Responses to fields and strains: AlN with n Dy on cation sites, in a cell of 48 formula units, stress-free", "what_changes": "the number n", "about": "These values are gathered from the members' own records, and the series may have further members that aren't given here. A pair of members is compared in the methods that have both. The methods disagree on it if two put it in opposite orders, each by more than any stated margin, and it's otherwise too close to tell if one is within that margin. Signs are counted likewise. A percentage is null where the mean size is within the margin. Agreement between methods doesn't show that they're right.", "quantities": [{"quantity": "the wurtzite phase's static permittivity along c", "methods_and_checks": ["DFT, for one domain at 0 K, from structures that the learned potential PET-MAD proposed. Each functional has its own relaxations. Against measurements, the static permittivity of stress-free cells in r²SCAN+rVV10 had errors of −35 to +15% (9 values) in AlN and its alloys."], "members": [{"member": "n = 0 (Al48N48)", "r²SCAN+rVV10": 9.15, "r²SCAN": 9.17, "PBEsol": 9.79, "LDA": 9.53, "HSE06": 9.15}, {"member": "n = 2 (Al46Dy2N48)", "r²SCAN+rVV10": 9.6, "r²SCAN": 9.63, "PBEsol": 10.27, "LDA": 10.0, "HSE06": 9.6}, {"member": "n = 4 (Al44Dy4N48)", "r²SCAN+rVV10": 10.18, "r²SCAN": 10.22, "PBEsol": 10.88, "LDA": 10.61, "HSE06": 10.18}, {"member": "n = 8 (Al40Dy8N48)", "r²SCAN+rVV10": 11.2, "r²SCAN": 11.25, "PBEsol": 11.93, "LDA": 11.65, "HSE06": 11.2}, {"member": "n = 12 (Al36Dy12N48)", "r²SCAN+rVV10": 12.22, "r²SCAN": 12.28, "PBEsol": 13.0, "LDA": 12.72, "HSE06": 12.22}, {"member": "n = 16 (Al32Dy16N48)", "r²SCAN+rVV10": 13.25, "r²SCAN": 13.33, "PBEsol": 14.01, "LDA": 13.67, "HSE06": 13.33}], "agreement": {"margin": 0.05, "all methods": {"on_each_member's_sign": {"agree": 6, "disagree": 0}, "on_each_pair's_order": {"agree": 15, "disagree": 0}}, "r²SCAN against r²SCAN+rVV10": {"on_each_member's_sign": {"agree": 6, "disagree": 0}, "on_each_pair's_order": {"agree": 15, "disagree": 0}, "mean_difference": 0.0467, "mean_absolute_difference_as_percent_of_the_mean_size": 0.4, "mean_absolute_difference_in_changes_between_members_as_percent_of_their_mean_size": 1.4}, "PBEsol against r²SCAN+rVV10": {"on_each_member's_sign": {"agree": 6, "disagree": 0}, "on_each_pair's_order": {"agree": 15, "disagree": 0}, "mean_difference": 0.713, "mean_absolute_difference_as_percent_of_the_mean_size": 6.5, "mean_absolute_difference_in_changes_between_members_as_percent_of_their_mean_size": 3.4}, "LDA against r²SCAN+rVV10": {"on_each_member's_sign": {"agree": 6, "disagree": 0}, "on_each_pair's_order": {"agree": 15, "disagree": 0}, "mean_difference": 0.43, "mean_absolute_difference_as_percent_of_the_mean_size": 3.9, "mean_absolute_difference_in_changes_between_members_as_percent_of_their_mean_size": 2.6}, "HSE06 against r²SCAN+rVV10": {"on_each_member's_sign": {"agree": 6, "disagree": 0}, "on_each_pair's_order": {"agree": 15, "disagree": 0}, "mean_difference": 0.0133, "mean_absolute_difference_as_percent_of_the_mean_size": 0.1, "mean_absolute_difference_in_changes_between_members_as_percent_of_their_mean_size": 1.4}}}, {"quantity": "the wurtzite phase's e33, in C/m²", "methods_and_checks": ["DFT, for one domain at 0 K, from structures that the learned potential PET-MAD proposed. Each functional has its own relaxations. Against measurements, the constants e of stress-free cells in r²SCAN+rVV10 had errors of −13 to +24% (14 values) in AlN and its alloys."], "members": [{"member": "n = 0 (Al48N48)", "r²SCAN+rVV10": 1.51, "r²SCAN": 1.46, "PBEsol": 1.59, "LDA": 1.64, "HSE06": 1.53}, {"member": "n = 2 (Al46Dy2N48)", "r²SCAN+rVV10": 1.56, "r²SCAN": 1.51, "PBEsol": 1.64, "LDA": 1.7, "HSE06": 1.59}, {"member": "n = 4 (Al44Dy4N48)", "r²SCAN+rVV10": 1.66, "r²SCAN": 1.61, "PBEsol": 1.75, "LDA": 1.81, "HSE06": 1.68}, {"member": "n = 8 (Al40Dy8N48)", "r²SCAN+rVV10": 1.7, "r²SCAN": 1.65, "PBEsol": 1.81, "LDA": 1.88, "HSE06": 1.72}, {"member": "n = 12 (Al36Dy12N48)", "r²SCAN+rVV10": 1.82, "r²SCAN": 1.77, "PBEsol": 1.95, "LDA": 2.02, "HSE06": 1.83}, {"member": "n = 16 (Al32Dy16N48)", "r²SCAN+rVV10": 1.96, "r²SCAN": 1.89, "PBEsol": 2.07, "LDA": 2.15, "HSE06": 1.96}], "agreement": {"margin": 0.015, "all methods": {"on_each_member's_sign": {"agree": 6, "disagree": 0}, "on_each_pair's_order": {"agree": 15, "disagree": 0}}, "r²SCAN against r²SCAN+rVV10": {"on_each_member's_sign": {"agree": 6, "disagree": 0}, "on_each_pair's_order": {"agree": 15, "disagree": 0}, "mean_difference": -0.0533, "mean_absolute_difference_as_percent_of_the_mean_size": 3.1, "mean_absolute_difference_in_changes_between_members_as_percent_of_their_mean_size": 3.3}, "PBEsol against r²SCAN+rVV10": {"on_each_member's_sign": {"agree": 6, "disagree": 0}, "on_each_pair's_order": {"agree": 15, "disagree": 0}, "mean_difference": 0.1, "mean_absolute_difference_as_percent_of_the_mean_size": 5.9, "mean_absolute_difference_in_changes_between_members_as_percent_of_their_mean_size": 11.7}, "LDA against r²SCAN+rVV10": {"on_each_member's_sign": {"agree": 6, "disagree": 0}, "on_each_pair's_order": {"agree": 15, "disagree": 0}, "mean_difference": 0.165, "mean_absolute_difference_as_percent_of_the_mean_size": 9.7, "mean_absolute_difference_in_changes_between_members_as_percent_of_their_mean_size": 17.3}, "HSE06 against r²SCAN+rVV10": {"on_each_member's_sign": {"agree": 6, "disagree": 0}, "on_each_pair's_order": {"agree": 15, "disagree": 0}, "mean_difference": 0.0167, "mean_absolute_difference_as_percent_of_the_mean_size": 1.0, "mean_absolute_difference_in_changes_between_members_as_percent_of_their_mean_size": 5.9}}}, {"quantity": "the wurtzite phase's d33 with its plane clamped, in pm/V", "methods_and_checks": ["DFT, for one domain at 0 K, from structures that the learned potential PET-MAD proposed. Each functional has its own relaxations. Against measurements, the constants d of stress-free cells in r²SCAN+rVV10 had errors of −22 to +28% (9 values) in AlN and its alloys."], "members": [{"member": "n = 0 (Al48N48)", "r²SCAN+rVV10": 3.92, "r²SCAN": 3.81, "PBEsol": 4.48, "LDA": 4.43, "HSE06": 4.02}, {"member": "n = 2 (Al46Dy2N48)", "r²SCAN+rVV10": 4.36, "r²SCAN": 4.24, "PBEsol": 5.0, "LDA": 4.96, "HSE06": 4.48}, {"member": "n = 4 (Al44Dy4N48)", "r²SCAN+rVV10": 4.99, "r²SCAN": 4.84, "PBEsol": 5.74, "LDA": 5.69, "HSE06": 5.12}, {"member": "n = 8 (Al40Dy8N48)", "r²SCAN+rVV10": 5.72, "r²SCAN": 5.56, "PBEsol": 6.68, "LDA": 6.62, "HSE06": 5.88}, {"member": "n = 12 (Al36Dy12N48)", "r²SCAN+rVV10": 6.8, "r²SCAN": 6.6, "PBEsol": 7.91, "LDA": 7.86, "HSE06": 6.89}, {"member": "n = 16 (Al32Dy16N48)", "r²SCAN+rVV10": 8.33, "r²SCAN": 8.07, "PBEsol": 9.62, "LDA": 9.5, "HSE06": 8.46}], "agreement": {"margin": 0.05, "all methods": {"on_each_member's_sign": {"agree": 6, "disagree": 0}, "on_each_pair's_order": {"agree": 15, "disagree": 0}}, "r²SCAN against r²SCAN+rVV10": {"on_each_member's_sign": {"agree": 6, "disagree": 0}, "on_each_pair's_order": {"agree": 15, "disagree": 0}, "mean_difference": -0.167, "mean_absolute_difference_as_percent_of_the_mean_size": 2.9, "mean_absolute_difference_in_changes_between_members_as_percent_of_their_mean_size": 3.3}, "PBEsol against r²SCAN+rVV10": {"on_each_member's_sign": {"agree": 6, "disagree": 0}, "on_each_pair's_order": {"agree": 15, "disagree": 0}, "mean_difference": 0.885, "mean_absolute_difference_as_percent_of_the_mean_size": 15.6, "mean_absolute_difference_in_changes_between_members_as_percent_of_their_mean_size": 17.5}, "LDA against r²SCAN+rVV10": {"on_each_member's_sign": {"agree": 6, "disagree": 0}, "on_each_pair's_order": {"agree": 15, "disagree": 0}, "mean_difference": 0.823, "mean_absolute_difference_as_percent_of_the_mean_size": 14.5, "mean_absolute_difference_in_changes_between_members_as_percent_of_their_mean_size": 16.2}, "HSE06 against r²SCAN+rVV10": {"on_each_member's_sign": {"agree": 6, "disagree": 0}, "on_each_pair's_order": {"agree": 15, "disagree": 0}, "mean_difference": 0.122, "mean_absolute_difference_as_percent_of_the_mean_size": 2.1, "mean_absolute_difference_in_changes_between_members_as_percent_of_their_mean_size": 1.5}}}, {"quantity": "the wurtzite phase's thickness coupling kt², in %", "methods_and_checks": ["DFT, for one domain at 0 K, from structures that the learned potential PET-MAD proposed. Each functional has its own relaxations. Against measurements, the coupling of stress-free cells in r²SCAN+rVV10 had errors of −4 to +94% (7 values) in AlN and its alloys."], "members": [{"member": "n = 0 (Al48N48)", "r²SCAN+rVV10": 6.8, "r²SCAN": 6.4, "PBEsol": 7.6, "LDA": 7.9, "HSE06": 7.1}, {"member": "n = 2 (Al46Dy2N48)", "r²SCAN+rVV10": 7.4, "r²SCAN": 7.0, "PBEsol": 8.3, "LDA": 8.7, "HSE06": 7.7}, {"member": "n = 4 (Al44Dy4N48)", "r²SCAN+rVV10": 8.4, "r²SCAN": 7.9, "PBEsol": 9.4, "LDA": 9.9, "HSE06": 8.7}, {"member": "n = 8 (Al40Dy8N48)", "r²SCAN+rVV10": 8.9, "r²SCAN": 8.4, "PBEsol": 10.3, "LDA": 10.8, "HSE06": 9.2}, {"member": "n = 12 (Al36Dy12N48)", "r²SCAN+rVV10": 10.3, "r²SCAN": 9.7, "PBEsol": 11.8, "LDA": 12.4, "HSE06": 10.4}, {"member": "n = 16 (Al32Dy16N48)", "r²SCAN+rVV10": 12.2, "r²SCAN": 11.4, "PBEsol": 13.9, "LDA": 14.4, "HSE06": 12.3}], "agreement": {"margin": 0.15, "all methods": {"on_each_member's_sign": {"agree": 6, "disagree": 0}, "on_each_pair's_order": {"agree": 15, "disagree": 0}}, "r²SCAN against r²SCAN+rVV10": {"on_each_member's_sign": {"agree": 6, "disagree": 0}, "on_each_pair's_order": {"agree": 15, "disagree": 0}, "mean_difference": -0.533, "mean_absolute_difference_as_percent_of_the_mean_size": 5.9, "mean_absolute_difference_in_changes_between_members_as_percent_of_their_mean_size": 7.2}, "PBEsol against r²SCAN+rVV10": {"on_each_member's_sign": {"agree": 6, "disagree": 0}, "on_each_pair's_order": {"agree": 15, "disagree": 0}, "mean_difference": 1.22, "mean_absolute_difference_as_percent_of_the_mean_size": 13.5, "mean_absolute_difference_in_changes_between_members_as_percent_of_their_mean_size": 18.5}, "LDA against r²SCAN+rVV10": {"on_each_member's_sign": {"agree": 6, "disagree": 0}, "on_each_pair's_order": {"agree": 15, "disagree": 0}, "mean_difference": 1.68, "mean_absolute_difference_as_percent_of_the_mean_size": 18.7, "mean_absolute_difference_in_changes_between_members_as_percent_of_their_mean_size": 22.9}, "HSE06 against r²SCAN+rVV10": {"on_each_member's_sign": {"agree": 6, "disagree": 0}, "on_each_pair's_order": {"agree": 15, "disagree": 0}, "mean_difference": 0.233, "mean_absolute_difference_as_percent_of_the_mean_size": 2.6, "mean_absolute_difference_in_changes_between_members_as_percent_of_their_mean_size": 4.4}}}, {"quantity": "the wurtzite phase's C33, in GPa", "methods_and_checks": ["DFT, for one domain at 0 K, from structures that the learned potential PET-MAD proposed. Each functional has its own relaxations. Against measurements, the stiffness of stress-free cells in r²SCAN+rVV10 had errors of −16 to +14% (19 values) in AlN and its alloys."], "members": [{"member": "n = 0 (Al48N48)", "r²SCAN+rVV10": 384.0, "r²SCAN": 384.0, "PBEsol": 354.0, "LDA": 371.0, "HSE06": 381.0}, {"member": "n = 2 (Al46Dy2N48)", "r²SCAN+rVV10": 358.0, "r²SCAN": 357.0, "PBEsol": 328.0, "LDA": 344.0, "HSE06": 354.0}, {"member": "n = 4 (Al44Dy4N48)", "r²SCAN+rVV10": 332.0, "r²SCAN": 332.0, "PBEsol": 304.0, "LDA": 319.0, "HSE06": 328.0}, {"member": "n = 8 (Al40Dy8N48)", "r²SCAN+rVV10": 297.0, "r²SCAN": 296.0, "PBEsol": 271.0, "LDA": 284.0, "HSE06": 293.0}, {"member": "n = 12 (Al36Dy12N48)", "r²SCAN+rVV10": 268.0, "r²SCAN": 268.0, "PBEsol": 246.0, "LDA": 257.0, "HSE06": 265.0}, {"member": "n = 16 (Al32Dy16N48)", "r²SCAN+rVV10": 235.0, "r²SCAN": 235.0, "PBEsol": 216.0, "LDA": 226.0, "HSE06": 231.0}], "agreement": {"margin": 1.5, "all methods": {"on_each_member's_sign": {"agree": 6, "disagree": 0}, "on_each_pair's_order": {"agree": 15, "disagree": 0}}, "r²SCAN against r²SCAN+rVV10": {"on_each_member's_sign": {"agree": 6, "disagree": 0}, "on_each_pair's_order": {"agree": 15, "disagree": 0}, "mean_difference": -0.333, "mean_absolute_difference_as_percent_of_the_mean_size": 0.1, "mean_absolute_difference_in_changes_between_members_as_percent_of_their_mean_size": 0.8}, "PBEsol against r²SCAN+rVV10": {"on_each_member's_sign": {"agree": 6, "disagree": 0}, "on_each_pair's_order": {"agree": 15, "disagree": 0}, "mean_difference": -25.8, "mean_absolute_difference_as_percent_of_the_mean_size": 8.3, "mean_absolute_difference_in_changes_between_members_as_percent_of_their_mean_size": 7.7}, "LDA against r²SCAN+rVV10": {"on_each_member's_sign": {"agree": 6, "disagree": 0}, "on_each_pair's_order": {"agree": 15, "disagree": 0}, "mean_difference": -12.2, "mean_absolute_difference_as_percent_of_the_mean_size": 3.9, "mean_absolute_difference_in_changes_between_members_as_percent_of_their_mean_size": 3.0}, "HSE06 against r²SCAN+rVV10": {"on_each_member's_sign": {"agree": 6, "disagree": 0}, "on_each_pair's_order": {"agree": 15, "disagree": 0}, "mean_difference": -3.67, "mean_absolute_difference_as_percent_of_the_mean_size": 1.2, "mean_absolute_difference_in_changes_between_members_as_percent_of_their_mean_size": 0.8}}}]}